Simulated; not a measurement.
{"formula": "K2AgBi", "space_group": "Cmcm", "property": "spin–orbit splittings at the band edges", "method": {"name": "r²SCAN with spin–orbit coupling", "program": "dft", "known_error": "In our tests on 11 semiconductors with no atom heavier than tellurium, r²SCAN's split-off energies were typically 5% under the measured ones (in Carrier and Wei, arXiv:cond-mat/0403409), while its gaps are usually too narrow, and its spin splittings have had only one test against measurement (Sakano et al., arXiv:1205.3005)."}, "notes": ["The bands, and so the gap, were made self-consistent with spin–orbit coupling, with no atom moved.", "The crystal has an inversion, which with time reversal keeps every level twofold, so no band's spins are split.", "Coordinates of k are in the reciprocal axes of the conventional cell.", "The remaining notes are on the crystal's structure and ground state.", "The gap in r²SCAN+rVV10 is typically 20 to 30% too narrow, by our tests.", "With spin–orbit coupling a gap in r²SCAN+rVV10 is usually too narrow, so it needn't be nearer the real one than the gap without."], "structure": {"cell": {"a": 10.543, "b": 8.387, "c": 6.286}, "sites": [["K", "8g", 0.1732, 0.3486, 0.25], ["Ag", "4a", 0, 0, 0], ["Bi", "4c", 0, 0.7271, 0.25]], "relaxed_in": "r²SCAN+rVV10", "starting_structure": "a measured one from the Crystallography Open Database"}, "values": {"r²SCAN_gap_without_the_coupling_eV": 1.25, "r²SCAN_gap_with_the_coupling_eV": 1.06, "valence_top_at": "near k = (0, 0.38, 0.36)", "conduction_bottom_at": "Γ", "valence_spin_splitting_meV": 0, "valence_spin_splitting_coefficient_α_eV_Å": 0, "conduction_spin_splitting_meV": 0, "conduction_spin_splitting_coefficient_α_eV_Å": 0}, "ground_state": {"method": "r²SCAN+rVV10", "program": "dft", "energy_above_hull_meV_per_atom": 0, "magnetic_order": "none"}, "notes_on_the_results": {"notes": ["Without the coupling, neither edge is a threefold level that lies clear of the other bands, so no split-off energy is given.", "The remaining notes are on the crystal's structure and ground state.", "The crystal's relaxation began in space group C222_1 with 8 atoms in the primitive cell, and ended within 0.03 Å of the higher symmetry of space group Cmcm."]}, "run_times": {"this_property": ["r²SCAN single point, 2 runs (8 atoms): 7 s (36 k-points) and 12 s (144 k-points) on 4 vCPUs (AMD EPYC).", "r²SCAN single point with band energies, 2 runs (8 atoms, 36 k-points): 9 s (bands at 8 k-points) and 13 s (bands at 55 k-points) on 4 vCPUs (AMD EPYC).", "r²SCAN+SOC single point with band energies (8 atoms, 36 k-points, with a search for the band edges over many further k-points): 19 s on 16 vCPUs (AMD EPYC).", "Together these used 7.8 vCPU-minutes."]}}